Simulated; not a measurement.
{"title": "PCl₂* → PCl* + Cl*, at neighbouring atoms of two dimers in one row (Ge–PCl₂ and Ge–Cl) on Ge(001)-2×1", "sort": "decomposition of an adsorbed fragment", "process": "epitaxy on Ge from the vapour, or its doping, pretreatment or contamination", "equation": "PCl₂* → PCl* + Cl*", "surface": "Ge(001)-2×1: rows of dimers, eight to a cell. It is clean but for the reacting site. The site is neighbouring atoms of two dimers in one row (Ge and Ge), of which the first bears PCl₂ and the second Cl. In the equation, * marks a group on the surface.", "series": [{"series": "decomposition of an adsorbed fragment, as the reaction changes (crystal: Ge; face: (001)-2×1; cover of the other sites: none; site: neighbouring atoms of two dimers in one row; other atom's group: Cl)", "what_changes": "the reaction", "here": "PCl₂* → PCl* + Cl*, at neighbouring atoms of two dimers in one row (Ge–PCl₂ and Ge–Cl)"}, {"series": "decomposition of an adsorbed fragment, as the site changes (reaction: PCl₂* → PCl* + Cl*; crystal: Ge; face: (001)-2×1; cover of the other sites: none; other atom's group: Cl)", "what_changes": "the site", "here": "at neighbouring atoms of two dimers in one row (Ge–PCl₂ and Ge–Cl)"}, {"series": "decomposition of an adsorbed fragment, as the crystal changes (reaction: PCl₂* → PCl* + Cl*; face: (001)-2×1; cover of the other sites: none; site: neighbouring atoms of two dimers in one row; other atom's group: Cl)", "what_changes": "the crystal", "here": "Ge, at neighbouring atoms of two dimers in one row (Ge–PCl₂ and Ge–Cl)"}], "method": {"slab": "The slab has 7 atomic layers, and was built at the bulk's r²SCAN+rVV10 lattice constants. Its lowest two layers are held, as is the underside's ending of H. The top's reconstruction and cover were chosen, and weren't tested against others. For this record DFT relaxed all but the 64 held atoms of the slab's 148 (Ge₁₁₂PH₃₂Cl₃), in a periodic cell of 16.00 by 16.00 Å at 90° (2.56 nm²) that is 25 Å high.", "dft": "Plane-wave PAW DFT in our DFT code, with a cutoff of 510 eV (around which the plane waves fade out), the single k-point (0.25, 0.25), Gaussian smearing of 0.02 eV and a dipole correction. Structures were converged on r²SCAN+rVV10's own forces, to 0.03 eV/Å unless a doubt says otherwise, by our optimiser, in which a learned potential only chooses the next point. Each energy is then a single point with a search for lower electronic states, magnetic ones included. The values in HSE06-D3(BJ), rev-vdW-DF2 and RPBE are such single points on r²SCAN+rVV10's structures, and not those methods' own minima or saddles. RPBE has no dispersion term, so can put a state that dispersion binds, as it does a large adsorbed molecule, far too high.", "search": "Paths were searched with the potential PET-MAD (PET-MAD-S 1.6, learned from r²SCAN without spin), with D3(BJ) added. From 7 choices of reacting atoms it relaxed 109 poses with the bonds half made, tried to climb from 16 of them to saddles, and drove the bonds from 10 other starts, and found 8 paths, repeats included. The choices were of these sorts: the group's Cl moves to a surface Ge atom that is bonded to its site, and its P atom bonds to a surface Ge atom that is bonded to its site; the group's Cl moves to a surface Ge atom that is bonded to its site, and its P atom bonds to a surface Ge atom that is two bonds from its site; the group's Cl moves to a surface Ge atom that is two bonds from its site, and its P atom bonds to a surface Ge atom that is bonded to its site; the group's Cl moves to a surface Ge atom that is three or more bonds from its site, and its P atom bonds to a surface Ge atom that is bonded to its site; the group's Cl moves to a surface Ge atom that is three or more bonds from its site, and its P atom bonds to a surface Ge atom that is two bonds from its site. 3 of the lowest paths were then tried in DFT. The record gives one that runs downhill from the gas if there is one, and otherwise the lowest, preferring those without side reactions. Each saddle has a negative curvature in DFT, and was followed down on both sides. A lower path, or another reaction altogether, may exist.", "zero_point_terms": "They are harmonic, from the vibrations of 11 atoms at and around the reacting bonds, with all the others held. Each is for r²SCAN+rVV10's own states, and needn't suit a method whose value is between others.", "warnings": "The optimiser's points go through the program's interface for dynamics, which can warn of a trajectory's energy whenever the search jumps to an unrelated structure. A real change of electronic state at a given structure shows against its single point, and is then listed as a doubt."}, "known_errors": ["This sort of step missed our check against measurements. Against a barrier that we estimated from the measured lifetime of SiH₃ on Si(001) and an assumed prefactor, with zero-point terms added and the lowest of our mechanisms, r²SCAN+rVV10 was 0.34 eV too low (36% of its size). On the same structures the error was 0.34 eV (37%) in HSE06-D3(BJ), 0.53 eV (56%) in rev-vdW-DF2, 0.40 eV (43%) in RPBE.", "In 94 random steps of this kind, a second search with two to four times the tries found a path more than 0.1 eV lower, or one with no barrier, in 6, where barriers averaged 1.0 eV. Six slower ones hadn't ended, and neither search can find a mechanism that wasn't among its routes.", "On our structures, mostly of non-metals, VASP's single points repeated 133 of r²SCAN+rVV10's barriers to 0.008 eV on average (1% of their mean size), and 159 reaction energies to 0.012 eV (1%). A finer k-mesh moved such values by under 0.01 eV on average (under 1%), and by 0.17 eV at most.", "Energies are electronic ones, extrapolated to no smearing, with no zero-point, thermal or entropy terms and no spin–orbit coupling. They hold for this slab and coverage, and the slab's size wasn't varied for this case."], "doubts": ["Some of these results are doubtful; see the notes after them."], "reacting_bonds": {"site_and_mechanism": "the group's Cl moves to a surface Ge atom that is two bonds from its site, and its P atom bonds to a surface Ge atom that is bonded to its site", "bonds_to_form": ["Cl148–Ge7", "P146–Ge12"], "bonds_to_break": ["P146–Cl148"]}, "outcome": "Two saddles were found on the path.", "values": [{"quantity": "barrier", "definition": "The energy of saddle 1 less that of the surface before the step. It's the path's largest rise from a minimum to a later saddle. The path itself starts 0.11 eV above the latter, and no barrier between those two was calculated.", "eV": null}, {"quantity": "reverse barrier", "definition": "The energy of saddle 1 less that of the path's end. It's the largest such rise on the way back from the path's end.", "eV": null}, {"quantity": "reaction energy", "definition": "The energy of the path's end less that of the surface before the step. It's negative where the step releases energy. The product is the minimum in which this path ends, and may not be the lowest.", "eV": {"r²SCAN+rVV10": -0.58, "HSE06-D3(BJ)": -0.43, "rev-vdW-DF2": -0.29, "RPBE": -0.32}, "agreement": "The slab's 3 methods with dispersion agree on the sign, and span 0.29 eV, or 50% of r²SCAN+rVV10's value. RPBE, without dispersion, has the same sign as r²SCAN+rVV10.", "zero_point_term_to_add_eV": {"r²SCAN+rVV10": 0.0}}], "notes": ["Where two minima follow each other on the path, the saddle between them wasn't located. They can differ in conformation or in bonding.", "A separate search over sites and conformers found no product of this equation alone that lies more than 0.05 eV below this path's.", "No rate is given, since the barrier or the vibrations that were calculated don't support one."], "states": {"about": "All of these are r²SCAN+rVV10's, unless a key names another method. An atom's number is its place in the cell, and a bonded neighbour is any atom within about 1.3 times the sum of the covalent radii, which at a saddle can be a mere contact. Energies count from the surface before the step, with any arriving gas far away. An imaginary wavenumber is from DFT's curvature along a direction that the optimiser's model gave, so its size is a lower limit. Bader's charges are left out where their basins were doubtful, and on a slab with covalent bonds between like atoms, where their signs can mislead. Löwdin's are on another scale, and are too positive by the electrons that their orbitals miss, as their mean shows. Atoms' moments are Hirshfeld's. A slab's gap and edges are those of the whole thin slab at its k-points, surface states and underside included, so they aren't the material's own. Those points omit Γ, so they can overstate even the slab's gap, and serve only to compare states. The dipole is the whole cell's, and is positive where its positive end is on top.", "in_order": [{"state": "the surface before the step", "is": "a minimum", "energy_eV": 0.0, "lengths_Å": {"Cl148–Ge7": 3.39, "P146–Ge12": 4.12, "P146–Cl148": 2.09}, "bonded_neighbours_Å": {"Ge7": "Ge23 2.44, Ge19 2.45, Ge8 2.54", "Ge12": "Ge28 2.42, Ge24 2.43, Ge11 2.51", "P146": "Cl147 2.08, Cl148 2.09, Ge11 2.37", "Cl148": "P146 2.09"}, "loewdin_charges_e": {"Ge7": 0.2, "Ge12": 0.17, "P146": 0.5, "Cl148": -0.15, "mean of all atoms": 0.03}, "gap_eV": {"r²SCAN+rVV10": 0.72, "HSE06-D3(BJ)": 1.05}, "band_edges_from_the_vacuum_eV": {"r²SCAN+rVV10": {"highest_filled": -5.33, "lowest_empty": -4.61}, "HSE06-D3(BJ)": {"highest_filled": -5.44, "lowest_empty": -4.39}}, "dipole_e_Å": -0.38}, {"state": "the path's start", "is": "a minimum", "energy_eV": 0.11, "lengths_Å": {"Cl148–Ge7": 3.39, "P146–Ge12": 4.03, "P146–Cl148": 2.09}}, {"state": "saddle 1", "is": "a saddle", "energy_eV": 0.5, "lengths_Å": {"Cl148–Ge7": 2.27, "P146–Ge12": 4.0, "P146–Cl148": 2.92}, "angles_deg": {"P146–Cl148–Ge7": 106, "Cl148–P146–Ge12": 95}, "imaginary_wavenumber_per_cm": 114, "bonded_neighbours_Å": {"Ge7": "Cl148 2.27, Ge23 2.46, Ge19 2.53, Ge8 2.57", "Ge12": "Ge28 2.45, Ge24 2.47, Ge11 2.51", "P146": "Cl147 2.05, Ge11 2.29", "Cl148": "Ge7 2.27"}, "loewdin_charges_e": {"Ge7": 0.25, "Ge12": 0.02, "P146": 0.36, "Cl148": -0.21, "mean of all atoms": 0.03}, "moments_muB": {"cell": 0.0, "Ge12": 0.49, "Ge16": -0.47, "P146": -0.17}, "gap_eV": {"r²SCAN+rVV10": 0.14, "HSE06-D3(BJ)": 0.32}, "dipole_e_Å": -0.44}, {"state": "intermediate 1", "is": "a minimum", "energy_eV": 0.08, "lengths_Å": {"Cl148–Ge7": 2.21, "P146–Ge12": 4.11, "P146–Cl148": 4.0}}, {"state": "intermediate 2", "is": "a minimum", "energy_eV": 0.01, "lengths_Å": {"Cl148–Ge7": 2.2, "P146–Ge12": 4.12, "P146–Cl148": 3.92}}, {"state": "saddle 2", "is": "a saddle", "energy_eV": 0.24, "lengths_Å": {"Cl148–Ge7": 2.2, "P146–Ge12": 3.39, "P146–Cl148": 4.89}, "angles_deg": {"P146–Cl148–Ge7": 79, "Cl148–P146–Ge12": 91}, "imaginary_wavenumber_per_cm": 33, "bonded_neighbours_Å": {"Ge7": "Cl148 2.20, Ge19 2.46, Ge23 2.47, Ge8 2.59", "Ge12": "Ge28 2.42, Ge24 2.43, Ge11 2.51", "P146": "Cl147 2.04, Ge11 2.31", "Cl148": "Ge7 2.20"}, "loewdin_charges_e": {"Ge7": 0.3, "Ge12": 0.18, "P146": 0.23, "Cl148": -0.27, "mean of all atoms": 0.03}, "moments_muB": {"cell": 0.0, "P146": 0.62, "Ge3": -0.47, "Cl147": 0.13}, "gap_eV": {"r²SCAN+rVV10": 0.61, "HSE06-D3(BJ)": 0.9}, "dipole_e_Å": -0.59}, {"state": "the path's end", "is": "a minimum", "energy_eV": -0.58, "lengths_Å": {"Cl148–Ge7": 2.2, "P146–Ge12": 2.34, "P146–Cl148": 5.04}, "bonded_neighbours_Å": {"Ge7": "Cl148 2.20, Ge19 2.46, Ge23 2.47, Ge8 2.59", "Ge12": "P146 2.34, Ge28 2.44, Ge24 2.45, Ge11 2.82", "P146": "Cl147 2.07, Ge11 2.32, Ge12 2.34", "Cl148": "Ge7 2.20"}, "loewdin_charges_e": {"Ge7": 0.3, "Ge12": 0.11, "P146": 0.3, "Cl148": -0.28, "mean of all atoms": 0.03}, "moments_muB": {"cell": 2.0, "Ge3": 0.47, "Ge11": 0.23, "Ge12": 0.22, "P146": 0.12}, "gap_eV": {"r²SCAN+rVV10": 0.43, "HSE06-D3(BJ)": 0.7}, "dipole_e_Å": -0.57}]}, "structures": {"about": "Positions in Å of the reacting groups and the atoms that hold them, with the vacuum along +z. The slab is periodic in its plane, so two bonded atoms may be printed a cell apart. The minima and saddles are r²SCAN+rVV10's.", "the path's start": "Ge7 9.02 3.97 14.99; Ge8 11.44 4.02 15.76; Ge11 8.81 7.97 15.25; Ge12 11.32 7.96 15.30; Ge19 8.07 1.86 14.17; Ge23 8.09 5.99 14.00; Ge24 11.90 5.87 14.12; Ge28 11.92 10.00 14.08; P146 7.92 7.81 17.45; Cl147 5.91 7.75 16.90; Cl148 8.33 5.79 17.76", "saddle 1": "Ge7 8.92 4.05 15.26; Ge8 11.44 4.03 15.79; Ge11 8.84 7.94 15.27; Ge12 11.36 7.93 15.30; Ge19 8.09 1.92 14.18; Ge23 8.13 5.95 13.91; Ge24 11.90 5.84 14.10; Ge28 11.91 9.99 14.09; P146 7.94 7.52 17.33; Cl147 5.95 7.79 16.90; Cl148 7.89 4.61 17.19", "saddle 2": "Ge7 8.86 3.95 15.35; Ge8 11.40 4.00 15.83; Ge11 8.71 8.02 15.26; Ge12 11.18 8.01 14.84; Ge19 8.08 2.03 14.04; Ge23 8.05 5.94 14.13; Ge24 11.91 5.81 14.12; Ge28 11.92 10.20 14.10; P146 9.13 8.40 17.50; Cl147 8.01 6.99 18.47; Cl148 7.79 3.70 17.25", "the path's end": "Ge7 8.88 3.95 15.37; Ge8 11.42 3.97 15.85; Ge11 8.61 8.02 15.17; Ge12 11.43 8.02 15.10; Ge19 8.08 2.03 14.06; Ge23 8.08 5.90 14.09; Ge24 11.89 5.80 14.16; Ge28 11.89 10.19 14.09; P146 10.06 8.30 16.97; Cl147 10.09 6.47 17.94; Cl148 7.74 3.83 17.25"}, "notes_on_the_results": {"doubts": ["The total spin changes between intermediate 1 and intermediate 2. The crossing between the spin states wasn't calculated, and may lie higher or slow the step.", "The total spin changes between intermediate 2 and saddle 2. The crossing between the spin states wasn't calculated, and may lie higher or slow the step.", "The total spin changes between saddle 2 and the path's end. The crossing between the spin states wasn't calculated, and may lie higher or slow the step.", "The program warned of the electronic state or energy of intermediate 2 (changed order)."]}, "run_times": ["relaxations with the learned potential PET-MAD and D3(BJ) (148 atoms): 54 s on 8 vCPUs (Intel Xeon).", "r²SCAN+rVV10 relaxation in our DFT code, with the learned potential PET-MAD choosing the steps, 14 runs (148 to 150 atoms): 125 to 2,118 s each on 16 vCPUs (AMD EPYC, Intel Xeon).", "r²SCAN+rVV10 single point in our DFT code, with a search for lower electronic states, 20 runs (148 atoms): 221 to 1,708 s each on 16 vCPUs (AMD EPYC, AMD EPYC 9755, Intel Xeon, Intel Xeon 6975P-C, Intel Xeon Platinum 8488C).", "search for the step's paths with the learned potential PET-MAD and D3(BJ) (148 atoms): 3,439 s on 16 vCPUs (AMD EPYC).", "r²SCAN+rVV10 search for saddles and their ends in our DFT code, with the learned potential PET-MAD choosing the steps, 2 runs (148 atoms): 3,213 to 11,832 s each on 16 vCPUs (AMD EPYC).", "rev-vdW-DF2 single point in our DFT code, with a search for lower electronic states (148 atoms): 176 s on 16 vCPUs (AMD EPYC).", "RPBE single point in our DFT code, with a search for lower electronic states (148 atoms): 211 s on 16 vCPUs (Intel Xeon 6975P-C).", "HSE06-D3(BJ) single point in our DFT code, with a search for lower electronic states (148 atoms): 39 s on one H100.", "rev-vdW-DF2 single points on 3 structures in our DFT code, with a search for lower electronic states (148 atoms): 2,236 s on 16 vCPUs (Intel Xeon 6975P-C).", "RPBE single points on 3 structures in our DFT code, with a search for lower electronic states (148 atoms): 1,537 s on 16 vCPUs (Intel Xeon 6975P-C).", "HSE06-D3(BJ) single points on 3 structures in our DFT code, with a search for lower electronic states (148 atoms): 154 s on one H100.", "r²SCAN+rVV10 force constants by finite differences in our DFT code, 4 runs (148 atoms): 1,713 to 14,848 s each on 16 vCPUs (AMD EPYC).", "search for the lowest product with the learned potential PET-MAD and D3(BJ) (148 atoms): 462 s on 16 vCPUs (AMD EPYC)."]}